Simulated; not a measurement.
{"formula": "BaMnSn2Se4", "space_group": "Cmcm", "property": "band gap", "method": {"name": "HSE06, without phonons or spin–orbit coupling, but for the values that name the coupling", "program": "dft", "known_error": "In our tests on eight chalcogenides of divalent manganese, HSE06 missed the measured gap by 0.3 eV on average, and was about 1 eV too narrow in the one oxide."}, "notes": ["Whether the gap is direct is judged in the zone of the magnetic cell, which is twice as large as the crystal's primitive cell and folds its bands.", "That is with the moments along c, and is only an estimate, since a magnet's band edges may be other states in the two methods.", "The remaining notes are on the crystal's structure and ground state.", "r²SCAN+rVV10 can choose the wrong magnetic order, or give one to a crystal that really has none."], "values": {"band_gap_eV": 0.93, "gap_type": "direct", "least_direct_gap_eV": 0.93, "band_gap_with_spin_orbit_eV": 0.85}, "structure": {"cell": {"a": 4.265, "b": 14.354, "c": 14.79}, "sites": [["Ba", "4c", 0, 0.1113, 0.25], ["Mn", "4c", 0, 0.841, 0.25], ["Sn", "8f", 0, 0.3702, 0.0488], ["Se", "4a", 0, 0, 0], ["Se", "4c", 0, 0.4362, 0.25], ["Se", "8f", 0, 0.2718, 0.6214]], "relaxed_in": "r²SCAN+rVV10", "starting_structure": "a calculated one from the Alexandria database"}, "ground_state": {"method": "r²SCAN+rVV10", "program": "dft", "energy_above_hull_meV_per_atom": 85, "band_gap_eV": 0.63, "band_gap_with_spin_orbit_eV": 0.55, "magnetic_order": "antiferromagnetic"}, "notes_on_the_results": {"notes": ["The gap with spin–orbit coupling is HSE06's, less the 0.08 eV that the coupling takes from the gap in r²SCAN+rVV10 on this structure."]}, "run_times": {"this_property": ["HSE06 single point with band energies, 2 runs (32 atoms, 8 k-points, bands at 4 k-points, spin-polarised): 93 s to 1.7 min each on 32 vCPUs (AMD EPYC).", "PBEsol+U single point, 2 runs (32 atoms, 4 k-points, spin-polarised): 14 to 18 s each on 4 vCPUs (AMD EPYC).", "PBEsol+U search for the lowest filling of the orbitals (32 atoms, 4 k-points, spin-polarised, light settings): 25 s on 4 vCPUs (AMD EPYC).", "Together these used 1.8 vCPU-hours."]}}